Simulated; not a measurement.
{"material": "ZrO2 with La on 6.25% of the cation sites and compensating vacancies on 1.56% of the O sites, with the dopants in quasi-random arrangement 2, stress-free", "wanted": "its permittivity, stiffness and piezoelectric constants", "series": ["ZrO2 with 2 La on cation sites and 1 anion vacancy, in a cell of 32 formula units, stress-free: the dopants' arrangement changes", "ZrO2 with 2 X on cation sites and 1 anion vacancy, in a cell of 32 formula units, with the dopants in quasi-random arrangement 2, stress-free: the element X changes", "ZrO2 with 2n La on cation sites and n anion vacancies, in a cell of 32 formula units, with the dopants in quasi-random arrangement 2, stress-free: the number n changes"], "method": "Plane-wave PAW DFT in our DFT code, at 0 K, in a neutral periodic cell of 32 formula units, Zr30La2O63, with a smooth cutoff centred at 570 eV (510 in HSE06). Structures were searched with the learned potential PET-MAD, and relaxed on the forces of r²SCAN+rVV10. The cations are in one fixed quasi-random arrangement. Vacancies and guest anions are on the lowest sites that a search of each stress-free phase found. The search for the tetragonal phase leans against forms in which Hf and Zr lose their eighth bond, so such a form can lie lower. The cell's edges are relaxed and its angles held, but for the monoclinic one. Values in r²SCAN, PBEsol, LDA and HSE06 are each relaxed again in that functional, on its own lattice. Gaps are between the last filled and the first empty level on four k-points that include Γ, after a search for lower electronic states. Optical permittivities and Born charges are by perturbation theory, on k-points that our DFT code refines. The ions' harmonic response, the stiffness and the Berry phases are by finite differences on the k-point (¼, ¼, ¼), and in HSE06 on those four points.", "definitions": "Permittivities are relative and at fixed strain, stiffnesses are at fixed field, and piezoelectric constants are the proper ones. All are those of one domain, with no part from moving walls, hopping defects or a change of phase. Axes 1, 2 and 3 are x, y and z, which lie along or near each cell's a, b and c. In the polar phase a is the long axis, and c points along the polarisation as counted from the fluorite structure. The tetragonal phase has a cell like the fluorite's, and its fourfold axis is that of its largest shift, which is usually a. d33f is along c, with the plane across it clamped. A mean is a third of the trace. The effective polar frequency is that at which one vibration with all the Born charges' strength would give the ions' part of the permittivity. The shifts are means along axis 3, for a field or a strain along it, and linearity is tested only there. Coordinations are Hoppe's effective ones.", "known_errors": ["Mean errors of r²SCAN+rVV10 against measurements at room temperature, with marks that were set beforehand: monoclinic and polar fluorites' static permittivity, 17% on 4 values (mark 25%); bulk yttria-stabilised zirconia's static permittivity, 21% on 4 values (mark 20%) and 44% on 1 change with doping, which misses; doped tetragonal and cubic films' static permittivity, 41% on 6 values (mark 25%), which misses; yttria-stabilised zirconia's optical permittivity, 9% on 1 value (mark 10%).", "For HfO2 and its alloys alone, the sizes were off by these amounts: static permittivity −31 to +145% (8 values).", "For ZrO2 and its alloys alone, the sizes were off by these amounts: static permittivity −11 to +27% (6 values); optical permittivity +9% (1 value).", "Laboratories differ by up to about half on these permittivities. Stiffnesses, piezoelectric constants, strained films and uncompensated vacancies weren't checked against measurements.", "Against denser k-meshes, in one or two doped cells, the semilocal permittivities, stiffnesses and e33 moved by 0.2% at most, and the shears' e by under 2%, but the one k-point splits tetragonal HfO2's two equal principal values by up to 6%.", "In 16 polar cells VASP, along our DFT code's patterns of shifts, differed on average by 2.9% in the ions' part of ε33, 3.7% in e33 and 0.6% in C33.", "In 3 doped hafnias, the standard deviation between two or three quasi-random arrangements was 0 to 2% in the monoclinic phase's mean static permittivity, 1 to 5% in the polar one's, 18 to 39% in the tetragonal one's and 7 to 43% in e33.", "In 5 doped zirconias, the standard deviation between two or three quasi-random arrangements was 0 to 1% in the monoclinic phase's mean static permittivity, 1 to 10% in the polar one's, 2 to 7% in the tetragonal one's and 3 to 32% in e33."], "doubts": ["Some of these results are doubtful; see the notes after them."], "phases": {"polar orthorhombic (Pca2₁)": {"mean_static_permittivity": {"r²SCAN+rVV10": 32.1, "r²SCAN": 31.8, "PBEsol": 33.4, "HSE06": 29.9}, "static_permittivity_11_22_33": {"r²SCAN+rVV10": [23.0, 30.0, 43.4], "r²SCAN": [23.3, 31.0, 41.1], "PBEsol": [24.2, 32.1, 43.9], "HSE06": [22.4, 29.4, 37.9]}, "mean_optical_permittivity": {"r²SCAN+rVV10": 4.99, "r²SCAN": 4.97, "PBEsol": 5.44, "HSE06": 4.62}, "e33_C_per_m2": {"r²SCAN+rVV10": -0.86, "r²SCAN": -0.71, "PBEsol": -0.61, "HSE06": -0.55}, "e31_C_per_m2": {"r²SCAN+rVV10": 0.33, "r²SCAN": -0.4, "PBEsol": 0.53, "HSE06": -0.51}, "e32_C_per_m2": {"r²SCAN+rVV10": -1.59, "r²SCAN": -1.53, "PBEsol": -1.28, "HSE06": -1.29}, "e15_C_per_m2": {"r²SCAN+rVV10": 0.2, "r²SCAN": 0.13, "PBEsol": 0.19, "HSE06": 0.1}, "e24_C_per_m2": {"r²SCAN+rVV10": 0.82, "r²SCAN": 0.8, "PBEsol": 0.88, "HSE06": 0.72}, "d33_pm_per_V": {"r²SCAN+rVV10": -1.6, "r²SCAN": -0.6, "PBEsol": -1.2, "HSE06": -0.2}, "d31_pm_per_V": {"r²SCAN+rVV10": 4.4, "r²SCAN": 1.1, "PBEsol": 4.5, "HSE06": 0.0}, "d32_pm_per_V": {"r²SCAN+rVV10": -5.4, "r²SCAN": -4.3, "PBEsol": -4.7, "HSE06": -3.3}, "d15_pm_per_V": {"r²SCAN+rVV10": 3.6, "r²SCAN": 2.4, "PBEsol": 3.3, "HSE06": 1.8}, "d24_pm_per_V": {"r²SCAN+rVV10": 11.0, "r²SCAN": 11.1, "PBEsol": 12.7, "HSE06": 9.5}, "d33f_pm_per_V": {"r²SCAN+rVV10": -2.2, "r²SCAN": -1.83, "PBEsol": -1.58, "HSE06": -1.34}, "C11_C22_C33_GPa": {"r²SCAN+rVV10": [325, 384, 399], "r²SCAN": [313, 380, 395], "PBEsol": [314, 373, 388], "HSE06": [313, 395, 408]}, "C23_C13_C12_GPa": {"r²SCAN+rVV10": [139, 119, 141], "r²SCAN": [136, 109, 131], "PBEsol": [138, 117, 137], "HSE06": [138, 105, 129]}, "C44_C55_C66_GPa": {"r²SCAN+rVV10": [74, 62, 89], "r²SCAN": [73, 59, 86], "PBEsol": [69, 60, 85], "HSE06": [76, 60, 87]}, "Hill_bulk_and_shear_moduli_GPa": {"r²SCAN+rVV10": [211, 89], "r²SCAN": [203, 87], "PBEsol": [205, 85], "HSE06": [205, 90]}, "gap_eV": {"r²SCAN+rVV10": 4.29, "r²SCAN": 4.31, "PBEsol": 3.78, "HSE06": 5.48}, "lattice_constants_A": {"r²SCAN+rVV10": [5.282, 5.116, 5.131], "r²SCAN": [5.299, 5.127, 5.143], "PBEsol": [5.264, 5.105, 5.119], "HSE06": [5.282, 5.112, 5.127]}, "no_value": {"LDA": "It relaxed to a structure nearer to the tetragonal phase. It ended 0.32 Å rms from the pure tetragonal phase, with 2 atoms over 0.7 Å from its sites, and 43% of the way to the polar phase."}, "what_explains_them_in_r²SCAN+rVV10": {"volume_per_cation_site_A3": 34.67, "density_g_per_cm3": 6.021, "by_element": {"La": {"coordination": 7.3, "bond_A": 2.437, "bader_charge_e": 2.16, "mean_born_charge_e": 4.3, "shift_against_O_pm_per_MV_per_cm": 2.22, "shift_against_O_pm_per_percent_of_strain": -1.21}, "Zr": {"coordination": 6.5, "bond_A": 2.141, "bader_charge_e": 2.69, "mean_born_charge_e": 5.37, "shift_against_O_pm_per_MV_per_cm": 1.86, "shift_against_O_pm_per_percent_of_strain": -0.72}, "O": {"coordination": 3.3, "bond_A": 2.147, "bader_charge_e": -1.35, "mean_born_charge_e": -2.69}}, "largest_shear_stress_that_the_held_shape_leaves_GPa": 1.2, "anions'_mean_polar_shift_A": 0.217, "vacancies'_and_guest_anions'_sites": [{"what": "anion vacancy", "bonded_sites": ["La", "Zr", "Zr"], "nearest_dopant_A": 2.2}], "effective_polar_frequency_per_cm": 258, "ions'_part_of_the_permittivity_33": {"linear": 38.4, "between fields of ±1 MV/cm": 41.3}, "with_the_ions_clamped": {"e33_C_per_m2": 0.56, "C33_GPa": 431}, "ions'_part_of_e33_C_per_m2": {"linear": -1.42, "between strains of ±0.5%": -1.43}}}, "tetragonal (P4₂/nmc)": {"mean_static_permittivity": {"r²SCAN+rVV10": 53.2, "r²SCAN": 67.3, "PBEsol": 61.2, "LDA": 46.6, "HSE06": 65.7}, "static_permittivity's_principal_values": {"r²SCAN+rVV10": [19.7, 63.5, 76.4], "r²SCAN": [19.6, 80.4, 101.9], "PBEsol": [21.2, 67.6, 94.8], "LDA": [21.6, 49.5, 68.7], "HSE06": [19.7, 76.2, 101.3]}, "mean_optical_permittivity": {"r²SCAN+rVV10": 5.06, "r²SCAN": 5.03, "PBEsol": 5.54, "LDA": 5.55, "HSE06": 4.7}, "Hill_bulk_and_shear_moduli_GPa": {"r²SCAN+rVV10": [191, 56]}, "gap_eV": {"r²SCAN+rVV10": 4.3, "r²SCAN": 4.34, "PBEsol": 3.84, "LDA": 3.81, "HSE06": 5.51}, "lattice_constants_A": {"r²SCAN+rVV10": [5.213, 5.117, 5.117], "r²SCAN": [5.238, 5.128, 5.128], "PBEsol": [5.189, 5.104, 5.104], "LDA": [5.127, 5.065, 5.065], "HSE06": [5.214, 5.111, 5.111]}, "share_of_Hf_and_Zr_with_eight_bonds_of_those_that_vacancies_allow": {"r²SCAN+rVV10": 0.99, "r²SCAN": 0.99, "PBEsol": 0.99, "LDA": 0.99, "HSE06": 0.99}, "what_explains_them_in_r²SCAN+rVV10": {"volume_per_cation_site_A3": 34.13, "density_g_per_cm3": 6.116, "by_element": {"La": {"coordination": 7.4, "bond_A": 2.414, "bader_charge_e": 2.13, "mean_born_charge_e": 4.25, "shift_against_O_pm_per_MV_per_cm": 2.24}, "Zr": {"coordination": 6.7, "bond_A": 2.157, "bader_charge_e": 2.69, "mean_born_charge_e": 5.44, "shift_against_O_pm_per_MV_per_cm": 2.53}, "O": {"coordination": 3.3, "bond_A": 2.164, "bader_charge_e": -1.35, "mean_born_charge_e": -2.73}}, "largest_shear_stress_that_the_held_shape_leaves_GPa": 0.4, "anions'_mean_tetragonal_shift_along_a_b_c_A": [0.23, 0.0, 0.0], "vacancies'_and_guest_anions'_sites": [{"what": "anion vacancy", "bonded_sites": ["Zr", "Zr", "Zr", "Zr"], "nearest_dopant_A": 4.1}], "effective_polar_frequency_per_cm": 196, "ions'_part_of_the_permittivity_33": {"linear": 64.7, "between fields of ±1 MV/cm": 61.8}}}, "monoclinic (P2₁/c)": {"mean_static_permittivity": {"r²SCAN+rVV10": 20.4, "r²SCAN": 20.8, "PBEsol": 21.2, "LDA": 20.0, "HSE06": 20.0}, "static_permittivity's_principal_values": {"r²SCAN+rVV10": [17.0, 21.5, 22.5], "r²SCAN": [17.6, 21.9, 23.0], "PBEsol": [17.8, 22.3, 23.6], "LDA": [16.7, 20.9, 22.2], "HSE06": [17.3, 20.8, 21.9]}, "mean_optical_permittivity": {"r²SCAN+rVV10": 4.86, "r²SCAN": 4.81, "PBEsol": 5.26, "LDA": 5.27, "HSE06": 4.47}, "Hill_bulk_and_shear_moduli_GPa": {"r²SCAN+rVV10": [154, 86]}, "gap_eV": {"r²SCAN+rVV10": 3.94, "r²SCAN": 3.97, "PBEsol": 3.47, "LDA": 3.43, "HSE06": 5.07}, "lattice_constants_A": {"r²SCAN+rVV10": [5.311, 5.157, 5.264], "r²SCAN": [5.357, 5.185, 5.258], "PBEsol": [5.32, 5.159, 5.242], "LDA": [5.259, 5.114, 5.211], "HSE06": [5.355, 5.183, 5.229]}, "what_explains_them_in_r²SCAN+rVV10": {"angles_deg": [90.0, 90.0, 98.7], "volume_per_cation_site_A3": 35.62, "density_g_per_cm3": 5.859, "by_element": {"La": {"coordination": 6.4, "bond_A": 2.377, "bader_charge_e": 2.14, "mean_born_charge_e": 4.35, "shift_against_O_pm_per_MV_per_cm": 0.71}, "Zr": {"coordination": 6.6, "bond_A": 2.142, "bader_charge_e": 2.68, "mean_born_charge_e": 5.27, "shift_against_O_pm_per_MV_per_cm": 0.61}, "O": {"coordination": 3.4, "bond_A": 2.148, "bader_charge_e": -1.34, "mean_born_charge_e": -2.65}}, "vacancies'_and_guest_anions'_sites": [{"what": "anion vacancy", "bonded_sites": ["La", "Zr", "Zr"], "nearest_dopant_A": 2.1}], "effective_polar_frequency_per_cm": 335, "ions'_part_of_the_permittivity_33": {"linear": 16.5, "between fields of ±1 MV/cm": 16.5}}}}, "changes": {"from": "ZrO2 with La on 6.25% of the cation sites and compensating vacancies on 1.56% of the O sites, stress-free", "the polar phase's mean static permittivity": {"r²SCAN+rVV10": 5.9, "r²SCAN": 4.7, "PBEsol": 5.9, "HSE06": 3.7, "methods_agree_on_the_sign": "yes"}, "the polar phase's e33, in C/m²": {"r²SCAN+rVV10": 0.82, "r²SCAN": 0.78, "PBEsol": 0.97, "HSE06": 0.86, "methods_agree_on_the_sign": "yes"}, "the polar phase's d33 with its plane clamped, in pm/V": {"r²SCAN+rVV10": 2.69, "r²SCAN": 2.45, "PBEsol": 3.13, "HSE06": 2.55, "methods_agree_on_the_sign": "yes"}, "the tetragonal phase's mean static permittivity": {"r²SCAN+rVV10": -4.4, "r²SCAN": 2.7, "PBEsol": 7.8, "LDA": 5.7, "methods_agree_on_the_sign": "no", "note": "In at least one method the other case's tetragonal cell is far from its pure phase."}, "the monoclinic phase's mean static permittivity": {"r²SCAN+rVV10": -0.2, "r²SCAN": -0.3, "PBEsol": -0.3, "LDA": -0.2, "HSE06": -0.3, "methods_agree_on_the_sign": "too close to tell"}}, "r²SCAN+rVV10_structure_of_the_polar_phase": {"cell_A": [[10.565, 0.0, 0.0], [0.0, 10.232, 0.0], [0.0, 0.0, 10.262]], "fractional_positions": {"La": "0.9946 0.0138 0.9888; 0.9968 0.7349 0.7498", "Zr": "0.9890 0.9925 0.5052; 0.0152 0.7620 0.2476; 0.9950 0.4937 0.0094; 0.9870 0.4910 0.4928; 0.0202 0.2723 0.7446; 0.0144 0.2586 0.2584; 0.7376 0.9909 0.7352; 0.7648 0.9892 0.2555; 0.7360 0.7671 0.0038; 0.7359 0.7586 0.4954; 0.7438 0.5053 0.7275; 0.7664 0.4971 0.2431; 0.7375 0.2491 0.0039; 0.7421 0.2522 0.4991; 0.4853 0.9951 0.0002; 0.4797 0.9910 0.5004; 0.5109 0.7528 0.7520; 0.5134 0.7584 0.2477; 0.4928 0.4893 0.0047; 0.4860 0.4857 0.5015; 0.5175 0.2511 0.7562; 0.5168 0.2570 0.2542; 0.2604 0.9841 0.7539; 0.2624 0.9948 0.2507; 0.2395 0.7570 0.0009; 0.2366 0.7562 0.4972; 0.2743 0.4874 0.7541; 0.2706 0.4952 0.2521; 0.2384 0.2614 0.0068; 0.2382 0.2549 0.5039", "O": "0.8437 0.8877 0.8680; 0.8703 0.8699 0.6147; 0.8672 0.8583 0.3742; 0.8790 0.8543 0.1281; 0.9130 0.5145 0.8297; 0.8358 0.6072 0.5784; 0.9354 0.5917 0.3184; 0.8229 0.5985 0.0723; 0.8964 0.2186 0.8800; 0.8828 0.3638 0.6213; 0.8605 0.3624 0.3713; 0.8907 0.3628 0.1185; 0.8325 0.1086 0.6031; 0.9244 0.1031 0.3473; 0.8190 0.1093 0.1091; 0.6014 0.8860 0.8732; 0.6253 0.8779 0.6204; 0.6118 0.8880 0.3754; 0.6351 0.8979 0.1249; 0.6951 0.6675 0.8245; 0.5905 0.6313 0.5922; 0.6840 0.6573 0.3251; 0.5753 0.6568 0.0767; 0.6297 0.3901 0.8711; 0.6336 0.3753 0.6194; 0.6147 0.3911 0.3734; 0.6386 0.3916 0.1241; 0.6656 0.1405 0.8454; 0.5826 0.1335 0.5965; 0.6742 0.1488 0.3403; 0.5701 0.1571 0.0825; 0.3661 0.8504 0.8724; 0.3847 0.8530 0.6231; 0.3625 0.8601 0.3716; 0.3907 0.8592 0.1226; 0.4440 0.5843 0.8280; 0.3295 0.5944 0.5812; 0.4359 0.5963 0.3324; 0.3298 0.5930 0.0787; 0.3743 0.3531 0.8785; 0.3903 0.3504 0.6262; 0.3647 0.3588 0.3772; 0.3893 0.3571 0.1280; 0.4195 0.0930 0.8286; 0.3223 0.0923 0.5794; 0.4282 0.0969 0.3314; 0.3223 0.0928 0.0775; 0.1297 0.8797 0.8706; 0.1362 0.8924 0.6179; 0.1118 0.8928 0.3737; 0.1452 0.8844 0.1306; 0.1877 0.6359 0.8369; 0.0801 0.6496 0.5541; 0.1864 0.6594 0.3160; 0.0666 0.6639 0.0665; 0.1245 0.3847 0.8806; 0.1403 0.3969 0.6262; 0.1160 0.3894 0.3770; 0.1417 0.4035 0.1282; 0.1595 0.1411 0.8396; 0.0752 0.1567 0.5869; 0.1781 0.1516 0.3412; 0.0918 0.1688 0.1061"}}, "notes_on_the_results": {"doubts": ["In every method the polar cell lies 26 to 30% of the way from the pure phase to the tetragonal phase, so its piezoelectric constants can be far from an undistorted one's."]}, "run_times": ["one phase's search with PET-MAD, and its r²SCAN+rVV10 relaxations in our DFT code, 3 runs (95 atoms): 671 to 803 s each on 4 vCPUs (AMD EPYC).", "one phase's search with PET-MAD, and its r²SCAN+rVV10 relaxations in our DFT code, 3 runs (95 atoms): 1,653 to 2,878 s each on 8 vCPUs (AMD EPYC, AMD EPYC 9755, Intel Xeon).", "r²SCAN+rVV10 relaxations and responses to fields and strains, for 3 phases, in our DFT code (95 atoms): 3,505 s on 8 vCPUs (AMD EPYC).", "the phases relaxed again in r²SCAN, in our DFT code, with steps from PET-MAD (95 atoms): 227 s on 4 vCPUs (AMD EPYC).", "r²SCAN relaxations and responses to fields and strains, for 3 phases, in our DFT code (95 atoms): 1,994 s on 8 vCPUs (AMD EPYC).", "the phases relaxed again in PBEsol, in our DFT code, with steps from PET-MAD (95 atoms): 202 s on 4 vCPUs (AMD EPYC).", "PBEsol relaxations and responses to fields and strains, for 3 phases, in our DFT code (95 atoms): 1,837 s on 8 vCPUs (AMD EPYC).", "the phases relaxed again in LDA, in our DFT code, with steps from PET-MAD (95 atoms): 253 s on 4 vCPUs (AMD EPYC).", "LDA relaxations and responses to fields and strains, for 2 phases, in our DFT code (95 atoms): 804 s on 8 vCPUs (AMD EPYC).", "HSE06 relaxations and responses to fields and strains, for 3 phases, in our DFT code (95 atoms): 395 s on one H100."]}